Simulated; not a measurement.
{"formula": "CrMnCoSi", "space_group": "F-43m", "property": "Bader charges", "method": {"name": "r²SCAN, with Bader's analysis of the density", "program": "our DFT code", "known_error": "In our tests on over 100 crystals, our DFT code's and VASP's mean charges of an element differed by 0.01 e in the median, and by about 0.3 e at most, in perchlorates, where our DFT code's match a calculation with all the electrons."}, "notes": ["A Bader charge is not an oxidation state: in a salt it's usually smaller, and in an alloy it also counts how the atoms share the space.", "Our own script averages the atoms' charges, and gives any maximum of the density on a bond between two like atoms of a non-metal or metalloid to those atoms.", "Electrons between the atoms, as in an electride, count as an atom's unless the density has a maximum there.", "The remaining notes are on the crystal's structure and ground state.", "r²SCAN puts the magnetic metals Cr, Fe and Co too low in energy beside many of their compounds, so one that has been made can seem unstable, most of all where that element is among its competing phases.", "r²SCAN can give a metal moments that are too large, or that the real one lacks, and can choose the wrong order."], "values": {"mean_charges_e": {"Cr": 0.67, "Mn": -0.1, "Co": -0.38, "Si": -0.19}, "mean_basin_volumes_Å3": {"Cr": 9.6, "Mn": 11.2, "Co": 11.3, "Si": 12.6}}, "structure": {"cell": {"a": 5.633}, "sites": [["Cr", "4a", 0, 0, 0], ["Mn", "4c", 0.25, 0.25, 0.25], ["Co", "4d", 0.75, 0.75, 0.75], ["Si", "4b", 0.5, 0.5, 0.5]], "relaxed_in": "r²SCAN", "starting_structure": "a calculated one from the Open Quantum Materials Database"}, "ground_state": {"method": "r²SCAN", "program": "our DFT code", "energy_above_hull_meV_per_atom": 116, "magnetic_order": "ferrimagnetic"}, "run_times": {"this_property": ["Our DFT code, r²SCAN single point with Bader charges (4 atoms, 17×17×17 k-mesh, spin-polarised): 50 s on 4 vCPUs (AMD EPYC)."]}}